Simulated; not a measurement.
{"formula": "Sr4Bi3", "space_group": "I-43d", "property": "electron–phonon coupling and superconductivity", "method": {"name": "An attempt at harmonic phonons and their coupling to the electrons by linear response in PBEsol, with spin–orbit coupling, and then at the isotropic Eliashberg equations, with an assumed μ* of 0.13, the conventional value (arXiv:cond-mat/9604124), which we take at the phonons' root mean square energy", "program": "dft"}, "notes": ["The second relaxation and the linear response have no dispersion forces.", "The second relaxation has no spin–orbit coupling.", "It's in PBEsol since we don't run r²SCAN's linear response with spin–orbit coupling.", "The remaining notes are on the crystal's structure and ground state.", "A real form can lie above another if it is made at high pressure or temperature. DFT can also misrank two forms, as r²SCAN puts rutile above anatase, and hcp Co above bcc."], "caution": "Some of these results are doubtful; see the notes after them.", "values": {"electron_phonon_coupling_lambda": null, "superconducting_temperature_K": null}, "structure": {"cell": {"a": 10.104}, "sites": [["Sr", "16c", 0.0731, 0.0731, 0.0731], ["Bi", "12a", 0.375, 0, 0.25]], "relaxed_in": "r²SCAN+rVV10", "starting_structure": "a measured one from the Crystallography Open Database"}, "ground_state": {"method": "r²SCAN+rVV10", "program": "dft", "energy_above_hull_meV_per_atom": 22, "magnetic_order": "none"}, "notes_on_the_results": {"notes": ["No value is given. It is a semimetal or a poor metal, with a plasma energy of 1.3 eV in PBEsol, whose few carriers depend too much on the functional and the mesh.", "The run's numbers follow all the same. They may be far off.", "The DFT code relaxed the crystal again in PBEsol, where its volume is 2.0% smaller. Linear response gave its harmonic phonons and their coupling to the electrons, with spin–orbit coupling, on a mesh that stands for a supercell 17 Å wide. The electrons' smearing of 0.4 eV, with which the phonons were calculated, can hide a weak charge-density wave. For the sums over the Fermi surface, the phonons and their coupling were interpolated onto a much denser mesh.", "Coupling: λ = 0.16, with 0.33 states per eV per atom at PBEsol's Fermi level. The density of states is averaged over much less than 0.1 eV, and a mean over that range differs from it. The phonons that couple have a logarithmic mean of 7.6 meV and a root mean square of 9.2 meV, so λ⟨ω²⟩ = 14 meV². That product goes inversely as the mass of the atoms that move, so it weighs light atoms most, and compares the strength of scattering only between crystals of like masses. The highest phonon is 15.1 meV.", "Phonons under 7.2 meV give half of λ. By wavevector, the 45% of the zone that couples most strongly gives half. The three lowest of the 42 branches give 14%. By the atoms that move, Sr gives 0.08 and Bi gives 0.09.", "Transition: the isotropic Eliashberg equations give none down to 0.1 K with an assumed repulsion of μ* = 0.13, or even 0.10.", "The coupling makes the electrons 1 + λ = 1.16 times as heavy, and with that their heat capacity over the temperature is γ = 6.30 mJ/(mol K²) per formula unit. The bands alone give a plasma energy of E = 1.3 eV and a Fermi speed of v = 0.26 × 10⁶ m/s, in the mean over directions. With no isotropic transition, no gap, penetration depth or coherence length is given.", "With an eighth of the points on the mesh for the Fermi surface, λ comes out 3% higher. The density of states on the mesh for the Fermi surface is 17% below the converged one, so λ is probably about as much too low. The figure that is given for the states at the Fermi level is the converged one, and not the mesh's. The phonons' own mesh wasn't refined.", "The remaining notes are on the crystal's structure and ground state.", "The crystal lies 22 meV per atom above another structure of this formula, one built by analogy with a form of Sr₄As₃, in space group Pbam.", "Spin–orbit coupling takes the ground state's density of states at the Fermi level from 0.81 to 0.40 per eV per atom. So large a change may come from a sharp peak, and is then unreliable."], "on_the_method": {"known_error": "In our tests on 11 heavy superconductors it gave 0.4 to 3.4 times the measured transition temperatures, and typically 0.8 times. Those runs had passed the checks that this one failed."}}, "run_times": {"this_property": ["PBEsol single point (14 atoms, 3×3×3 k-mesh): 19 s on 4 vCPUs (Intel Xeon).", "PBEsol relaxation (14 atoms, 5×5×5 k-mesh, 5 steps): 34 s on 4 vCPUs (Intel Xeon).", "PBEsol relaxation (14 atoms, 6×6×6 k-mesh, 2 steps): 10 s on 16 vCPUs (Intel Xeon).", "PBEsol+SOC DFPT electron–phonon coupling with its ground state, Boltzmann resistivity and Eliashberg equations (14 atoms, 4×4×4 k-mesh, 2×2×2 q-mesh, 10×10×10 fine k- and q-mesh): 36 min on 60 vCPUs (Intel Xeon).", "Together these used 36 vCPU-hours."]}}